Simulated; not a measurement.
{"formula": "Ba3Sr6Zn", "space_group": "P-3m1", "property": "relaxed structure and formation energy", "method": {"name": "r²SCAN", "program": "dft", "known_error": "On alloys and other crystals with few anions or none in our tests, it missed measured formation enthalpies by 0.05 eV per atom and volumes by 1.5% on average. Its competing phases and elements may have used any of our builds. Put on one zero, their energies agreed within 0.13 meV per atom in nine of ten, but about one magnetic run in fifty ended in another state."}, "notes": ["A learned potential took the relaxation's first steps, and DFT finished it. No distortion of lower symmetry was looked for, except any that an order of spins or orbitals brings, so the crystal may be unstable against one.", "The hull is built from a list of measured and predicted phases of these elements, in the same method. Most of those were relaxed by a learned potential and then loosely by DFT, which in a few left the potential's cell as it was.", "The states at the Fermi level are averaged over about 0.1 eV.", "A label such as Ba1 counts that element's sites, in the structure's order.", "The formation energy is relative to bcc Ba, fcc Sr (ferromagnetic in r²SCAN, unlike the real metal; the moments lower that metal by about 8 meV per Sr atom) and hcp Zn.", "Our list of phases has no other structure of this formula, so none was compared.", "r²SCAN can give a metal moments that are too large, or that the real one lacks, and can choose the wrong order."], "caution": "Some of these results are doubtful; see the notes after them.", "structure": {"cell": {"a": 4.444, "c": 33.001}, "sites": [["Ba", "1a", 0, 0, 0], ["Ba", "2c", 0, 0, 0.3266], ["Sr", "2d", "1/3", "2/3", 0.1107], ["Sr", "2d", "1/3", "2/3", 0.441], ["Sr", "2d", "1/3", "2/3", 0.783], ["Zn", "1b", 0, 0, 0.5]], "relaxed_in": "r²SCAN", "before_relaxation": {"source": "a calculated one from the Alexandria database", "space_group": "P-3m1", "cell": {"a": 4.348, "c": 32.883}, "sites": [["Ba", "1a", 0, 0, 0], ["Ba", "2c", 0, 0, 0.3235], ["Sr", "2d", "1/3", "2/3", 0.1096], ["Sr", "2d", "1/3", "2/3", 0.4362], ["Sr", "2d", "1/3", "2/3", 0.7855], ["Zn", "1b", 0, 0, 0.5]]}}, "values": {"formation_energy_eV_per_atom": -0.02, "energy_above_hull_meV_per_atom": 30, "cohesive_energy_eV_per_atom": 1.86, "band_gap_eV": 0.0, "states_at_fermi_level_per_eV_per_atom": 0.64, "unenhanced_sommerfeld_coefficient_mJ_per_K2_per_mol_of_atoms": 1.52, "density_g_per_cm3": 2.95, "volume_Å3_per_atom": 56.44, "magnetic_order": "antiferromagnetic", "kind_of_order_is_decided_in_this_method": false, "net_moment_μB_per_formula_unit": 0.0, "dimensions_of_bonding": 3, "is_polar": false, "nearest_neighbours_Å": {"Sr–Zn": 3.22, "Sr–Sr": 4.35, "Ba–Sr": 4.43, "Ba–Ba": 4.44}, "neighbours": {"Ba1": "6 Ba at 4.44 Å and 6 Sr at 4.47 Å [cuboctahedron]", "Ba2": "6 Sr (3 at 4.43 and 3 at 4.56 Å) and 6 Ba at 4.44 Å [cuboctahedron]", "Sr1": "9 Sr (3 at 4.35 and 6 at 4.44 Å) and 3 Ba at 4.47 Å [cuboctahedron]", "Sr2": "3 Zn at 3.22 Å, 6 Sr at 4.44 Å and 3 Ba at 4.56 Å", "Sr3": "9 Sr (3 at 4.35 and 6 at 4.44 Å) and 3 Ba at 4.43 Å [cuboctahedron]", "Zn": "6 Sr at 3.22 Å [octahedron]"}, "lowest_mixture_of_other_formulas": [{"formula": "BaSr17", "space_group": "C2/m", "share_of_atoms": 0.625, "formation_energy_eV_per_atom": -0.006, "structure_is_by_analogy": true}, {"formula": "Ba2Zn", "space_group": "I4/mmm", "share_of_atoms": 0.3, "formation_energy_eV_per_atom": -0.149, "structure_is_from": "the Materials Project"}, {"formula": "Ba13Sr2", "space_group": "P-1", "share_of_atoms": 0.075, "formation_energy_eV_per_atom": -0.022, "structure_is_from": "Alexandria"}], "energy_above_that_mixture_meV_per_atom": 30}, "notes_on_the_results": {"notes": ["The magnetic order is undecided, since the lowest states are too close to rank with confidence."]}, "run_times": {"relaxation_and_ground_state": ["The learned potential PET-MAD, first guess at the structure, which DFT may not use (10 atoms): 14 s on 4 vCPUs (AMD EPYC).", "r²SCAN single point, 2 runs (10 atoms): 16 s (144 k-points, light settings) and 54 s (27 k-points, spin-polarised) on 4 vCPUs (AMD EPYC).", "r²SCAN single point, 5 runs (spin-polarised, light settings): from 22 s (10 atoms, 144 k-points) to 2.2 min (20 atoms, 72 k-points) on 16 vCPUs (AMD EPYC), summing to 4.8 min.", "r²SCAN relaxation, 5 runs (spin-polarised): from 30 s (10 atoms, 242 k-points, 2 steps) to 77 s (20 atoms, 121 k-points, 2 steps) on 16 vCPUs (AMD EPYC), summing to 4.3 min.", "r²SCAN single point (40 atoms, 32 k-points, spin-polarised, light settings): 10 min on 16 vCPUs (AMD EPYC).", "r²SCAN single point with band energies (20 atoms, 121 k-points, bands at 37 k-points, spin-polarised): 2.3 min on 16 vCPUs (AMD EPYC).", "Together these used 5.9 vCPU-hours."]}}